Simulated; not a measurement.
{"series": "Ions by the loss of H from AsHMeₙ, in the gas", "what_changes": "the number of Me ligands, n", "about": "These values are gathered from the members' own records, and the series may have further members that aren't given here. A pair of members is compared in the methods that have both. The methods disagree on it if two put it in opposite orders, each by more than any stated margin, and it's otherwise too close to tell if one is within that margin. Signs are counted likewise. A percentage is null where the mean size is within the margin. Agreement between methods doesn't show that they're right.", "quantities": [{"quantity": "the threshold at 0 K of dissociative attachment, with the electron on what is lost, in eV", "methods_and_checks": ["A threshold is the least energy that an electron has to bring for the parts at rest, with no barrier or resonance calculated, and a negative one means that the step gives out energy. Single points in PySCF, in a triple-zeta basis with diffuse functions (quadruple zeta for CCSD(T)), on ωB97X-D3(BJ) structures, with a shared spin–orbit shift and, unless the value is vertical, zero-point energy. A member may never have been made. Each ion has the lowest form that any start reached. Other isomers weren't searched for, and may lie lower. Thresholds of attachment aren't checked against measurements."], "members": [{"member": "e⁻ + AsH → As + H⁻", "ωB97M-V": 2.01, "PBE0-D3(BJ)": 2.15, "r²SCAN-D4": 2.15, "B2GP-PLYP-D3(BJ)": 2.17, "CCSD(T)": 1.96}, {"member": "e⁻ + AsHMe → AsMe + H⁻", "ωB97M-V": 2.13, "PBE0-D3(BJ)": 2.24, "r²SCAN-D4": 2.2, "B2GP-PLYP-D3(BJ)": 2.3, "CCSD(T)": 2.14}, {"member": "e⁻ + AsHMe2 → AsMe2 + H⁻", "ωB97M-V": 2.27, "PBE0-D3(BJ)": 2.37, "r²SCAN-D4": 2.29, "B2GP-PLYP-D3(BJ)": 2.46, "CCSD(T)": 2.34}], "agreement": {"margin": 0.05, "all methods": {"on_each_member's_sign": {"agree": 3, "disagree": 0}, "on_each_pair's_order": {"agree": 2, "disagree": 0, "too_close_to_tell": 1}}, "PBE0-D3(BJ) against ωB97M-V": {"on_each_member's_sign": {"agree": 3, "disagree": 0}, "on_each_pair's_order": {"agree": 3, "disagree": 0}, "mean_difference": 0.117, "mean_absolute_difference_as_percent_of_the_mean_size": 5.5, "mean_absolute_difference_in_changes_between_members_as_percent_of_their_mean_size": 15.4}, "r²SCAN-D4 against ωB97M-V": {"on_each_member's_sign": {"agree": 3, "disagree": 0}, "on_each_pair's_order": {"agree": 2, "disagree": 0, "too_close_to_tell": 1}, "mean_difference": 0.0767, "mean_absolute_difference_as_percent_of_the_mean_size": 3.6, "mean_absolute_difference_in_changes_between_members_as_percent_of_their_mean_size": 46.2}, "B2GP-PLYP-D3(BJ) against ωB97M-V": {"on_each_member's_sign": {"agree": 3, "disagree": 0}, "on_each_pair's_order": {"agree": 3, "disagree": 0}, "mean_difference": 0.173, "mean_absolute_difference_as_percent_of_the_mean_size": 8.1, "mean_absolute_difference_in_changes_between_members_as_percent_of_their_mean_size": 11.5}, "CCSD(T) against ωB97M-V": {"on_each_member's_sign": {"agree": 3, "disagree": 0}, "on_each_pair's_order": {"agree": 3, "disagree": 0}, "mean_difference": 0.01, "mean_absolute_difference_as_percent_of_the_mean_size": 2.0, "mean_absolute_difference_in_changes_between_members_as_percent_of_their_mean_size": 46.2}}}, {"quantity": "the threshold at 0 K of dissociative ionisation, in eV", "methods_and_checks": ["A threshold is the least energy that an electron has to bring for the parts at rest, with no barrier or resonance calculated, and a negative one means that the step gives out energy. Single points in PySCF, in a triple-zeta basis with diffuse functions (quadruple zeta for CCSD(T)), on ωB97X-D3(BJ) structures, with a shared spin–orbit shift and, unless the value is vertical, zero-point energy. A member may never have been made. Each ion has the lowest form that any start reached. Other isomers weren't searched for, and may lie lower. The check that follows covers only the members that are marked as within it. On 16 measured thresholds of dissociative ionisation (of halomethanes, three hydrides and three carbonyls), ωB97M-V is off by a mean of 0.25 eV (2.1%), which passes the limit of 3% that was set beforehand, as do its trends."], "members": [{"member": "e⁻ + AsH → As⁺ + H + 2 e⁻", "note": "One determinant may give only part of the spin–orbit lowering of the free As⁺, so thresholds that produce it may be too high.", "ωB97M-V": 12.39, "PBE0-D3(BJ)": 12.56, "r²SCAN-D4": 12.8, "B2GP-PLYP-D3(BJ)": 12.36, "CCSD(T)": 12.48}, {"member": "e⁻ + AsHMe → AsMe⁺ + H + 2 e⁻", "ωB97M-V": 11.35, "PBE0-D3(BJ)": 11.43, "r²SCAN-D4": 11.58, "B2GP-PLYP-D3(BJ)": 11.35, "CCSD(T)": 11.48}, {"member": "e⁻ + AsHMe2 → AsMe2⁺ + H + 2 e⁻", "ωB97M-V": 10.8, "PBE0-D3(BJ)": 10.81, "r²SCAN-D4": 10.92, "B2GP-PLYP-D3(BJ)": 10.8, "CCSD(T)": 10.92}], "agreement": {"margin": 0.05, "all methods": {"on_each_member's_sign": {"agree": 3, "disagree": 0}, "on_each_pair's_order": {"agree": 3, "disagree": 0}}, "PBE0-D3(BJ) against ωB97M-V": {"on_each_member's_sign": {"agree": 3, "disagree": 0}, "on_each_pair's_order": {"agree": 3, "disagree": 0}, "mean_difference": 0.0867, "mean_absolute_difference_as_percent_of_the_mean_size": 0.8, "mean_absolute_difference_in_changes_between_members_as_percent_of_their_mean_size": 10.1}, "r²SCAN-D4 against ωB97M-V": {"on_each_member's_sign": {"agree": 3, "disagree": 0}, "on_each_pair's_order": {"agree": 3, "disagree": 0}, "mean_difference": 0.253, "mean_absolute_difference_as_percent_of_the_mean_size": 2.2, "mean_absolute_difference_in_changes_between_members_as_percent_of_their_mean_size": 18.2}, "B2GP-PLYP-D3(BJ) against ωB97M-V": {"on_each_member's_sign": {"agree": 3, "disagree": 0}, "on_each_pair's_order": {"agree": 3, "disagree": 0}, "mean_difference": -0.01, "mean_absolute_difference_as_percent_of_the_mean_size": 0.1, "mean_absolute_difference_in_changes_between_members_as_percent_of_their_mean_size": 1.9}, "CCSD(T) against ωB97M-V": {"on_each_member's_sign": {"agree": 3, "disagree": 0}, "on_each_pair's_order": {"agree": 3, "disagree": 0}, "mean_difference": 0.113, "mean_absolute_difference_as_percent_of_the_mean_size": 1.0, "mean_absolute_difference_in_changes_between_members_as_percent_of_their_mean_size": 2.5}}}, {"quantity": "the threshold at 0 K of dissociative attachment, with the electron on what remains, in eV", "methods_and_checks": ["A threshold is the least energy that an electron has to bring for the parts at rest, with no barrier or resonance calculated, and a negative one means that the step gives out energy. Single points in PySCF, in a triple-zeta basis with diffuse functions (quadruple zeta for CCSD(T)), on ωB97X-D3(BJ) structures, with a shared spin–orbit shift and, unless the value is vertical, zero-point energy. A member may never have been made. Each ion has the lowest form that any start reached. Other isomers weren't searched for, and may lie lower. Thresholds of attachment aren't checked against measurements."], "members": [{"member": "e⁻ + AsH → As⁻ + H", "ωB97M-V": 1.98, "PBE0-D3(BJ)": 1.95, "r²SCAN-D4": 1.98, "B2GP-PLYP-D3(BJ)": 1.97, "CCSD(T)": 1.97}, {"member": "e⁻ + AsHMe → AsMe⁻ + H", "ωB97M-V": 2.17, "PBE0-D3(BJ)": 2.15, "r²SCAN-D4": 2.18, "B2GP-PLYP-D3(BJ)": 2.15, "CCSD(T)": 2.14}, {"member": "e⁻ + AsHMe2 → AsMe2⁻ + H", "ωB97M-V": 2.39, "PBE0-D3(BJ)": 2.38, "r²SCAN-D4": 2.4, "B2GP-PLYP-D3(BJ)": 2.37, "CCSD(T)": 2.36}], "agreement": {"margin": 0.05, "all methods": {"on_each_member's_sign": {"agree": 3, "disagree": 0}, "on_each_pair's_order": {"agree": 3, "disagree": 0}}, "PBE0-D3(BJ) against ωB97M-V": {"on_each_member's_sign": {"agree": 3, "disagree": 0}, "on_each_pair's_order": {"agree": 3, "disagree": 0}, "mean_difference": -0.02, "mean_absolute_difference_as_percent_of_the_mean_size": 0.9, "mean_absolute_difference_in_changes_between_members_as_percent_of_their_mean_size": 4.9}, "r²SCAN-D4 against ωB97M-V": {"on_each_member's_sign": {"agree": 3, "disagree": 0}, "on_each_pair's_order": {"agree": 3, "disagree": 0}, "mean_difference": 0.00667, "mean_absolute_difference_as_percent_of_the_mean_size": 0.3, "mean_absolute_difference_in_changes_between_members_as_percent_of_their_mean_size": 2.4}, "B2GP-PLYP-D3(BJ) against ωB97M-V": {"on_each_member's_sign": {"agree": 3, "disagree": 0}, "on_each_pair's_order": {"agree": 3, "disagree": 0}, "mean_difference": -0.0167, "mean_absolute_difference_as_percent_of_the_mean_size": 0.8, "mean_absolute_difference_in_changes_between_members_as_percent_of_their_mean_size": 2.4}, "CCSD(T) against ωB97M-V": {"on_each_member's_sign": {"agree": 3, "disagree": 0}, "on_each_pair's_order": {"agree": 3, "disagree": 0}, "mean_difference": -0.0233, "mean_absolute_difference_as_percent_of_the_mean_size": 1.1, "mean_absolute_difference_in_changes_between_members_as_percent_of_their_mean_size": 4.9}}}]}